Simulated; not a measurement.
{"formula": "Sr4CuAgN2", "space_group": "Amm2", "property": "orbital make-up of the electronic states", "method": {"name": "r²SCAN, with Löwdin's projections of the states", "program": "our DFT code", "known_error": "In our tests on 61 crystals, our DFT code and VASP agreed within 0.05 eV on a centre and 1 point on a share nine times in ten, but another choice of orbitals often changes a share by 10 to 60% of itself, and typically moves a centre by 0.1 eV, or by 0.3 for an early metal's d and 0.7 for a metal's p."}, "notes": ["Our DFT code projects the states on free atoms' orbitals, made orthogonal by Löwdin's method, and our own script averages over energy, so counts and shares are approximate.", "A shell's centre is the mean energy of the middle 80% of its filled states, over all its element's atoms, and its marks are the means around their 10% and 90% points. Its count includes its share of the bonds, so a formally empty shell has one too.", "What a shell has below the lowest energy that is counted, as in the 2s bands of N, O and F, is left out, so its count can be short.", "Energies are from the Fermi level, and states are counted down to −12 eV. A shell may have gaps between its marks, so its centre is a mean and needn't be a level. Weight in a distant band can pull a mark far out, and the centre too.", "Densities of states are of both spins, and are converged to about 5%, except beside narrow peaks and in dips. Those at the Fermi level are averaged over about 0.1 eV, so beside a steep edge they take in its tail.", "The rest of the states lies in shells that aren't named, such as most elements' outer s, or in no orbital, as between the atoms. Most metals' empty p shells aren't projected on, so their neighbours' counts and shares take in part of that weight.", "The empty d shell of Sr is projected on for the shares, and not for the counts.", "The d shell of Sr is wide enough to take in part of the neighbours' states, so its weight at the Fermi level can be too high."], "caution": "The crystal's structure or ground state is in some doubt; see the notes after the results.", "structure": {"cell": {"a": 5.181, "b": 3.794, "c": 19.274}, "sites": [["Sr", "2a", 0, 0, 0], ["Sr", "2a", 0, 0, 0.1832], ["Sr", "2b", 0.5, 0, 0.3878], ["Sr", "2b", 0.5, 0, 0.5703], ["Cu", "2a", 0, 0, 0.8149], ["Ag", "2b", 0.5, 0, 0.7537], ["N", "2a", 0, 0, 0.593], ["N", "2b", 0.5, 0, 0.9771]], "relaxed_in": "r²SCAN", "starting_structure": "a calculated one from the Open Quantum Materials Database"}, "values": {"filled_shells": {"Cu 3d": {"electrons_per_atom": 9.9, "centre_eV": -2.33, "lower_mark_eV": -2.5, "upper_mark_eV": -2.1}, "Ag 4d": {"electrons_per_atom": 9.9, "centre_eV": -4.8, "lower_mark_eV": -5.0, "upper_mark_eV": -4.5}, "N 2p": {"electrons_per_atom": 4.8, "centre_eV": -1.22, "lower_mark_eV": -2.0, "upper_mark_eV": -0.8}}, "states_at_the_fermi_level_per_eV_per_atom": 0.094, "mean_states_per_eV_per_atom_in_ranges_from_the_fermi_level": {"−1.5 to 0 eV": 0.82, "−0.3 to 0 eV": 0.13, "0 to 0.3 eV": 0.13, "0 to 1.5 eV": 0.34}, "shares_at_the_fermi_level_percent": {"Sr 4d": 41, "N 2p": 18, "Cu 3d": 2, "Ag 4d": 1, "the rest": 39}, "states_at_the_fermi_level_per_eV_per_atom_of_its_element": {"Sr 4d": 0.077, "Cu 3d": 0.013, "Ag 4d": 0.006, "N 2p": 0.067}}, "ground_state": {"method": "r²SCAN", "program": "our DFT code", "energy_above_hull_meV_per_atom": 104, "magnetic_order": "none"}, "notes_on_the_results": {"notes": ["Within 1.5 eV of the Fermi level the density of states, per eV and atom and averaged over about 0.1 eV, is highest (2.13) at −1.05 eV. It stays above half of that from −1.33 to −0.83 eV. Within 1.5 eV of the Fermi level it is lowest (0.066) at −0.05 eV.", "The remaining notes are on the crystal's structure and ground state.", "The ground state's bands, in r²SCAN, touch or overlap only slightly, and that functional can close a real gap."]}, "run_times": {"this_property": ["Our DFT code, r²SCAN single point with density of states, 2 runs (8 atoms, 700 k-points, 4,212-point k-mesh for the density of states): 52 to 64 s each on 16 vCPUs (AMD EPYC).", "Of these, the runs added for the analysis of the shells (methods run: r²SCAN) used 14 vCPU-minutes.", "Of these, the runs added for the analysis of the Fermi level (methods run: r²SCAN) used 17 vCPU-minutes.", "A calculation may also rest on runs that weren't added for it."]}}